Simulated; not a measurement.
{"formula": "RbAu(N3)4", "space_group": "C2/c", "property": "spin–orbit splittings at the band edges", "method": {"name": "r²SCAN with spin–orbit coupling", "program": "dft", "known_error": "In our tests on 11 semiconductors with no atom heavier than tellurium, r²SCAN's split-off energies were typically 5% under the measured ones (in Carrier and Wei, arXiv:cond-mat/0403409), while its gaps are usually too narrow, and its spin splittings have had only one test against measurement (Sakano et al., arXiv:1205.3005)."}, "notes": ["The bands, and so the gap, were made self-consistent with spin–orbit coupling, with no atom moved.", "The crystal has an inversion, which with time reversal keeps every level twofold, so no band's spins are split.", "Coordinates of k are in the reciprocal axes of the conventional cell.", "The remaining notes are on the crystal's structure and ground state.", "r²SCAN makes azides too stable beside N₂. So an azide can seem stable though the real one would release energy by giving off N₂.", "The gap in r²SCAN is typically 20 to 30% too narrow, by our tests."], "values": {"r²SCAN_gap_without_the_coupling_eV": 1.76, "r²SCAN_gap_with_the_coupling_eV": 1.75, "valence_top_at": "zone-boundary point k = (0, 1, 0)", "conduction_bottom_at": "near k = (0, 0.08, 0)", "valence_spin_splitting_meV": 0, "valence_spin_splitting_coefficient_α_eV_Å": 0, "conduction_spin_splitting_meV": 0, "conduction_spin_splitting_coefficient_α_eV_Å": 0}, "structure": {"cell": {"a": 10.634, "b": 10.64, "c": 7.992, "beta": 90.81}, "sites": [["Rb", "4e", 0, 0.0803, 0.25], ["Au", "4e", 0, 0.4909, 0.25], ["N", "8f", 0.0954, 0.1813, 0.9171], ["N", "8f", 0.1095, 0.2809, 0.8664], ["N", "8f", 0.1203, 0.3471, 0.3164], ["N", "8f", 0.137, 0.3834, 0.8132], ["N", "8f", 0.1895, 0.1013, 0.5472], ["N", "8f", 0.217, 0.3771, 0.3865]], "relaxed_in": "r²SCAN", "starting_structure": "a calculated one from the Materials Project"}, "ground_state": {"method": "r²SCAN", "program": "dft", "energy_above_hull_meV_per_atom": 565, "magnetic_order": "none"}, "notes_on_the_results": {"notes": ["Without the coupling, neither edge is a threefold level that lies clear of the other bands, so no split-off energy is given."]}, "run_times": {"this_property": ["r²SCAN+SOC single point with band energies (28 atoms, 24 k-points, with a search for the band edges over many further k-points): 20 s on 16 vCPUs (AMD EPYC)."]}}